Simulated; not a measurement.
{"formula": "Zr2Au3", "space_group": "I4/mmm", "property": "plasma frequency and Fermi velocity", "method": {"name": "r²SCAN", "program": "The DFT code and BoltzTraP2 26.3.1", "known_error": "In our tests on 28 metals, its plasma frequencies missed the measured ones by 13% in the median and were mostly too high, most of all in the magnets Fe and FeSn, at 1.7 and 2.6 times the measured."}, "notes": ["BoltzTraP2 interpolated the bands from 693 irreducible k-points. The sums over the Fermi surface are at 300 K, without spin–orbit coupling. The plasma frequency is Drude's, unscreened. All electrons are taken to have one mean free path λ, which isn't calculated. Correlations that make electrons heavier are left out.", "These are the figures of the magnetic order that is given, and can change much with that order."], "caution": "The crystal's structure or ground state is in some doubt; see the notes after the results.", "structure": {"cell": {"a": 3.533, "c": 15.464}, "sites": [["Zr", "4e", 0, 0, 0.393], ["Au", "2a", 0, 0, 0], ["Au", "4e", 0, 0, 0.2008]], "relaxed_in": "r²SCAN", "starting_structure": "a calculated one from the Alexandria database"}, "values": {"plasma_frequency_eV": 2.68, "rms_fermi_velocity_1e5_m_per_s": 2.9, "resistivity_times_mean_free_path_1e-16_ohm_m2": 23.1, "lowest_plasma_frequency_eV": 1.84, "highest_plasma_frequency_eV": 3.02, "resistivity_times_mean_free_path_along_best_axis_1e-16_ohm_m2": 18.1, "resistivity_times_mean_free_path_along_worst_axis_1e-16_ohm_m2": 52.0}, "ground_state": {"method": "r²SCAN", "program": "dft", "energy_above_hull_meV_per_atom": 64, "magnetic_order": "antiferromagnetic", "kind_of_order_is_decided_in_this_method": false}, "notes_on_the_results": {"notes": ["The plasma frequency is 3.02 eV in the ab plane and 1.84 along c, with a root mean square of 2.68. On their own k-mesh, these sums have 0.63 states per eV and atom at the Fermi level.", "The resistivity times λ is 18.1 × 10⁻¹⁶ Ω m² in the ab plane and 52.0 along c, with a harmonic mean of 23.1.", "The remaining notes are on the crystal's structure and ground state.", "The magnetic order is undecided, since the lowest states are too close to rank with confidence. DFT often gives a metal weak moments that the real one lacks, so this one's may not be real."]}, "run_times": {"this_property": ["r²SCAN single point with band energies, 8 runs (10 atoms, 512 k-points, spin-polarised): from 23 s (bands at 56 k-points) to 55 s (bands at 320 k-points) on 16 vCPUs (Intel Xeon), summing to 5.2 min.", "BoltzTraP2, band interpolation and Boltzmann transport, 4 runs (10 atoms, 14 bands): from 5 s (112 irreducible k-points) to 9 s (693 irreducible k-points) on 4 vCPUs (Intel Xeon), summing to 25 s.", "Together these used 84 vCPU-minutes."]}}